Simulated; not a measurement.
{"formula": "Rb2CuHgF6", "space_group": "I4/mmm", "property": "altermagnetism and spin splitting", "method": {"name": "r²SCAN+U (U = 3 eV on Cu)", "program": "dft", "known_error": "Its classing of a given order agreed with a second analysis for all 137 antiferromagnets in our tests, so it is as sure as the calculated order and structure."}, "notes": ["The values leave out spin–orbit coupling.", "The remaining notes are on the crystal's structure and ground state.", "In our tests on five chlorides and bromides, the gap in r²SCAN with a U was up to 1.5 eV too narrow. We have tested no fluoride, whose gap may be several eV too narrow.", "r²SCAN+U can choose the wrong magnetic order, or give one to a crystal that really has none.", "With a U, an order of the d orbitals can distort a crystal far more than it really does."], "values": {"is_altermagnet": false, "largest_spin_moment_within_a_sphere_μB": 0.78}, "structure": {"cell": {"a": 6.084, "c": 8.811}, "sites": [["Rb", "4d", 0, 0.5, 0.25], ["Cu", "2a", 0, 0, 0], ["Hg", "2b", 0, 0, 0.5], ["F", "4e", 0, 0, 0.2588], ["F", "8h", 0.2226, 0.2226, 0]], "relaxed_in": "r²SCAN+U (U = 3 eV on Cu)", "starting_structure": "a calculated one from the Open Quantum Materials Database"}, "ground_state": {"method": "r²SCAN+U", "program": "dft", "energy_above_hull_meV_per_atom": 0, "magnetic_order": "antiferromagnetic"}, "notes_on_the_results": {"notes": ["In the calculated order, spins are opposed in all of the Cu–Cu pairs at 6.08 Å and in half at 6.16 Å. The real crystal's pattern can be another.", "It isn't an altermagnet, since a translation takes one spin's atoms to the other's, which makes the two spins' bands the same at every k-point. None of the orders that were searched is one.", "The remaining notes are on the crystal's structure and ground state.", "The crystal's relaxation began in space group Fm-3m with 10 atoms in the primitive cell, and didn't keep that symmetry."]}}